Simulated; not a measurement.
{"series": "Metals through monolayer 1H-MoS₂ with one S vacancy in the upper face, at 2% biaxial tension", "what_changes": "the metal", "about": "These values are gathered from the members' own records, and the series may have further members that aren't given here. A pair of members is compared in the methods that have both. The methods disagree on it if two put it in opposite orders, each by more than any stated margin, and it's otherwise too close to tell if one is within that margin. Signs are counted likewise. A percentage is null where the mean size is within the margin. Agreement between methods doesn't show that they're right.", "quantities": [{"quantity": "the barrier for one neutral atom to pass through, from where it lands on the upper face (0 where it falls into the opening; a low one can hide a deep trap, as it leaves out the energy to get away), in eV", "methods_and_checks": ["Plane-wave PAW DFT in our DFT code, on a neutral, free-standing sheet. r²SCAN+rVV10 (in TaS₂ and NbS₂, rev-vdW-DF2) relaxed the minima and paths, which the learned potential PET-MAD-S 1.6 proposed, and the other functionals are single points at its structures. The barriers are unchecked, as we found no measured one for a metal's passage through a known opening. Against related measurements, mostly on supported sheets or bulk crystals, r²SCAN+rVV10 missed two of our marks. Taking a top under the free atom's energy plus 0.3 eV as passable, it gave 4 of 5 reported outcomes (3 of them inferred with DFT's help), but not the only one that was blocked, Au at bilayer silica. For K on graphene it gave a binding 46% (0.46 eV) stronger, and a height just over 7% lower, than those on graphite, against marks of 25% and 7%. It met our marks on 6 bond lengths in graphene's holes (1.2% off on average; 4 are EXAFS fits of N-doped carbon powders) and on adatoms' sites and magnetism (5 of 6 right, but not Co's site). The search can miss a lower path or minimum. A second one, with other random starts and twice the effort, moved 5 of 58 random cases' barriers by over 0.1 eV: one down by 0.4 eV (53%), and four up by 8 to 14%. Another learned potential led DFT to a barrier over 0.1 eV lower in 2 of 27 (by 4 to 5%), and to such a deeper minimum in 1 of 28 (by 7% of its binding). Cells about twice as large moved 10 barriers by 0.05 eV on average (1.5% of their mean, but 45% of the smallest), and their binding energies by up to 7%, though the cases that depend most on the k-mesh weren't among them. In 4 cases VASP, on the same structures, differed by up to 0.02 eV in the barrier (at most 8%) and up to 0.13 eV in the binding energy (29% of that one)."], "members": [{"member": "Li", "note": "In r²SCAN+rVV10 the cell's moment is 1 μB at the upper landing and 3 at the top, so the barrier assumes that the spin changes freely on the way.", "r²SCAN+rVV10": 4.18, "HSE06+rVV10": 3.88, "rev-vdW-DF2": 4.36, "RPBE": 4.36}, {"member": "Na", "r²SCAN+rVV10": 6.28, "HSE06+rVV10": 5.84, "rev-vdW-DF2": 6.18, "RPBE": 6.38}, {"member": "Al", "note": "In r²SCAN+rVV10 the cell's moment is 3 μB at the upper landing and 1 at the top, so the barrier assumes that the spin changes freely on the way.", "r²SCAN+rVV10": 3.14, "HSE06+rVV10": 2.94, "rev-vdW-DF2": 3.19, "RPBE": 3.23}, {"member": "Ti", "note": "In r²SCAN+rVV10 the cell's moment is 0 μB at the upper landing and 2 at the top, so the barrier assumes that the spin changes freely on the way.", "r²SCAN+rVV10": 3.72, "HSE06+rVV10": 3.49, "rev-vdW-DF2": 3.73, "RPBE": 3.91}, {"member": "Cr", "note": "In r²SCAN+rVV10 the cell's moment is 4 μB at the upper landing and 2 at the top, so the barrier assumes that the spin changes freely on the way. The top is a crossing of two electronic states, and not a smooth saddle. Other functionals would put that crossing elsewhere, so their single points there are probably too low.", "r²SCAN+rVV10": 3.81, "HSE06+rVV10": 4.25, "rev-vdW-DF2": 2.93, "RPBE": 3.28}, {"member": "Ni", "r²SCAN+rVV10": 3.1, "HSE06+rVV10": 3.32, "rev-vdW-DF2": 3.2, "RPBE": 3.43}, {"member": "Cu", "r²SCAN+rVV10": 3.77, "HSE06+rVV10": 3.68, "rev-vdW-DF2": 3.95, "RPBE": 4.02}, {"member": "Mo", "note": "The top is a crossing of two electronic states, and not a smooth saddle. Other functionals would put that crossing elsewhere, so their single points there are probably too low.", "r²SCAN+rVV10": 2.81, "HSE06+rVV10": 2.82, "rev-vdW-DF2": 2.61, "RPBE": 2.66}, {"member": "Ru", "note": "On the way from below the atom meets a trap, out of which it has to climb about 1.6 eV in r²SCAN+rVV10, more than the barrier from that side. In r²SCAN+rVV10 the cell's moment is 2 μB at the upper landing and 0 at the top, so the barrier assumes that the spin changes freely on the way.", "r²SCAN+rVV10": 3.23, "HSE06+rVV10": 3.2, "rev-vdW-DF2": 2.91, "RPBE": 3.15}, {"member": "Rh", "r²SCAN+rVV10": 3.58, "HSE06+rVV10": 3.23, "rev-vdW-DF2": 3.58, "RPBE": 3.79}, {"member": "Pd", "r²SCAN+rVV10": 4.96, "HSE06+rVV10": 4.7, "rev-vdW-DF2": 5.02, "RPBE": 5.13}, {"member": "Ag", "r²SCAN+rVV10": 4.99, "HSE06+rVV10": 4.66, "rev-vdW-DF2": 5.02, "RPBE": 5.12}, {"member": "In", "note": "The top is a crossing of two electronic states, and not a smooth saddle. Other functionals would put that crossing elsewhere, so their single points there are probably too low.", "r²SCAN+rVV10": 5.62, "HSE06+rVV10": 5.32, "rev-vdW-DF2": 5.64, "RPBE": 5.7}, {"member": "Ta", "note": "On the way from below the atom meets a trap, out of which it has to climb about 1.7 eV in r²SCAN+rVV10, more than the barrier from that side.", "r²SCAN+rVV10": 2.78, "HSE06+rVV10": 2.37, "rev-vdW-DF2": 2.88, "RPBE": 3.0}, {"member": "W", "r²SCAN+rVV10": 2.29, "HSE06+rVV10": 1.97, "rev-vdW-DF2": 2.41, "RPBE": 2.47}, {"member": "Ir", "note": "On the way from below the atom meets a trap, out of which it has to climb about 1.2 eV in r²SCAN+rVV10, more than the barrier from that side.", "r²SCAN+rVV10": 3.2, "HSE06+rVV10": 2.72, "rev-vdW-DF2": 3.25, "RPBE": 3.38}, {"member": "Pt", "r²SCAN+rVV10": 4.58, "HSE06+rVV10": 4.35, "rev-vdW-DF2": 4.61, "RPBE": 4.66}, {"member": "Au", "r²SCAN+rVV10": 5.28, "HSE06+rVV10": 5.04, "rev-vdW-DF2": 5.28, "RPBE": 5.2}], "agreement": {"margin": 0.1, "all methods": {"on_each_member's_sign": {"agree": 18, "disagree": 0}, "on_each_pair's_order": {"agree": 128, "disagree": 12, "too_close_to_tell": 13}}, "HSE06+rVV10 against r²SCAN+rVV10": {"on_each_member's_sign": {"agree": 18, "disagree": 0}, "on_each_pair's_order": {"agree": 137, "disagree": 2, "too_close_to_tell": 14}, "mean_difference": -0.197, "mean_absolute_difference_as_percent_of_the_mean_size": 6.8, "mean_absolute_difference_in_changes_between_members_as_percent_of_their_mean_size": 19.6}, "rev-vdW-DF2 against r²SCAN+rVV10": {"on_each_member's_sign": {"agree": 18, "disagree": 0}, "on_each_pair's_order": {"agree": 135, "disagree": 5, "too_close_to_tell": 13}, "mean_difference": -0.0317, "mean_absolute_difference_as_percent_of_the_mean_size": 3.4, "mean_absolute_difference_in_changes_between_members_as_percent_of_their_mean_size": 17.2}, "RPBE against r²SCAN+rVV10": {"on_each_member's_sign": {"agree": 18, "disagree": 0}, "on_each_pair's_order": {"agree": 136, "disagree": 3, "too_close_to_tell": 14}, "mean_difference": 0.0861, "mean_absolute_difference_as_percent_of_the_mean_size": 4.5, "mean_absolute_difference_in_changes_between_members_as_percent_of_their_mean_size": 15.5}}}, {"quantity": "the atom's binding energy in the deepest minimum that was found at the opening with the sheet's atoms in their places, from the free atom (positive where it binds), in eV", "methods_and_checks": ["Plane-wave PAW DFT in our DFT code, on a neutral, free-standing sheet. r²SCAN+rVV10 (in TaS₂ and NbS₂, rev-vdW-DF2) relaxed the minima and paths, which the learned potential PET-MAD-S 1.6 proposed, and the other functionals are single points at its structures. The barriers are unchecked, as we found no measured one for a metal's passage through a known opening. Against related measurements, mostly on supported sheets or bulk crystals, r²SCAN+rVV10 missed two of our marks. Taking a top under the free atom's energy plus 0.3 eV as passable, it gave 4 of 5 reported outcomes (3 of them inferred with DFT's help), but not the only one that was blocked, Au at bilayer silica. For K on graphene it gave a binding 46% (0.46 eV) stronger, and a height just over 7% lower, than those on graphite, against marks of 25% and 7%. It met our marks on 6 bond lengths in graphene's holes (1.2% off on average; 4 are EXAFS fits of N-doped carbon powders) and on adatoms' sites and magnetism (5 of 6 right, but not Co's site). The search can miss a lower path or minimum. A second one, with other random starts and twice the effort, moved 5 of 58 random cases' barriers by over 0.1 eV: one down by 0.4 eV (53%), and four up by 8 to 14%. Another learned potential led DFT to a barrier over 0.1 eV lower in 2 of 27 (by 4 to 5%), and to such a deeper minimum in 1 of 28 (by 7% of its binding). Cells about twice as large moved 10 barriers by 0.05 eV on average (1.5% of their mean, but 45% of the smallest), and their binding energies by up to 7%, though the cases that depend most on the k-mesh weren't among them. In 4 cases VASP, on the same structures, differed by up to 0.02 eV in the barrier (at most 8%) and up to 0.13 eV in the binding energy (29% of that one)."], "members": [{"member": "Li", "r²SCAN+rVV10": 2.87, "HSE06+rVV10": 3.03, "rev-vdW-DF2": 2.62, "RPBE": 2.39}, {"member": "Na", "r²SCAN+rVV10": 2.65, "HSE06+rVV10": 2.77, "rev-vdW-DF2": 2.28, "RPBE": 2.06}, {"member": "Al", "r²SCAN+rVV10": 3.19, "HSE06+rVV10": 3.51, "rev-vdW-DF2": 2.77, "RPBE": 2.3}, {"member": "Ti", "r²SCAN+rVV10": 5.31, "HSE06+rVV10": 5.28, "rev-vdW-DF2": 5.67, "RPBE": 4.92}, {"member": "Cr", "note": "The top is a crossing of two electronic states, and not a smooth saddle. Other functionals would put that crossing elsewhere, so their single points there are probably too low.", "r²SCAN+rVV10": 3.07, "HSE06+rVV10": 3.17, "rev-vdW-DF2": 3.04, "RPBE": 2.45}, {"member": "Ni", "r²SCAN+rVV10": 4.32, "HSE06+rVV10": 3.71, "rev-vdW-DF2": 4.52, "RPBE": 3.7}, {"member": "Cu", "r²SCAN+rVV10": 3.48, "HSE06+rVV10": 3.28, "rev-vdW-DF2": 3.05, "RPBE": 2.41}, {"member": "Mo", "note": "The top is a crossing of two electronic states, and not a smooth saddle. Other functionals would put that crossing elsewhere, so their single points there are probably too low.", "r²SCAN+rVV10": 3.85, "HSE06+rVV10": 4.06, "rev-vdW-DF2": 4.37, "RPBE": 3.3}, {"member": "Ru", "r²SCAN+rVV10": 5.01, "HSE06+rVV10": 4.83, "rev-vdW-DF2": 5.14, "RPBE": 4.1}, {"member": "Rh", "r²SCAN+rVV10": 4.9, "HSE06+rVV10": 4.69, "rev-vdW-DF2": 5.15, "RPBE": 4.07}, {"member": "Pd", "r²SCAN+rVV10": 4.71, "HSE06+rVV10": 4.3, "rev-vdW-DF2": 4.34, "RPBE": 3.37}, {"member": "Ag", "r²SCAN+rVV10": 2.86, "HSE06+rVV10": 2.92, "rev-vdW-DF2": 2.46, "RPBE": 1.67}, {"member": "In", "note": "The top is a crossing of two electronic states, and not a smooth saddle. Other functionals would put that crossing elsewhere, so their single points there are probably too low.", "r²SCAN+rVV10": 2.75, "HSE06+rVV10": 3.01, "rev-vdW-DF2": 2.55, "RPBE": 1.9}, {"member": "Ta", "r²SCAN+rVV10": 6.52, "HSE06+rVV10": 6.72, "rev-vdW-DF2": 6.47, "RPBE": 5.5}, {"member": "W", "r²SCAN+rVV10": 5.05, "HSE06+rVV10": 5.45, "rev-vdW-DF2": 5.53, "RPBE": 4.21}, {"member": "Ir", "r²SCAN+rVV10": 5.72, "HSE06+rVV10": 5.67, "rev-vdW-DF2": 5.91, "RPBE": 4.68}, {"member": "Pt", "r²SCAN+rVV10": 6.05, "HSE06+rVV10": 5.9, "rev-vdW-DF2": 5.91, "RPBE": 4.77}, {"member": "Au", "r²SCAN+rVV10": 3.55, "HSE06+rVV10": 3.55, "rev-vdW-DF2": 3.15, "RPBE": 2.15}], "agreement": {"margin": 0.1, "all methods": {"on_each_member's_sign": {"agree": 18, "disagree": 0}, "on_each_pair's_order": {"agree": 128, "disagree": 14, "too_close_to_tell": 11}}, "HSE06+rVV10 against r²SCAN+rVV10": {"on_each_member's_sign": {"agree": 18, "disagree": 0}, "on_each_pair's_order": {"agree": 143, "disagree": 3, "too_close_to_tell": 7}, "mean_difference": -0.000556, "mean_absolute_difference_as_percent_of_the_mean_size": 4.8, "mean_absolute_difference_in_changes_between_members_as_percent_of_their_mean_size": 20.7}, "rev-vdW-DF2 against r²SCAN+rVV10": {"on_each_member's_sign": {"agree": 18, "disagree": 0}, "on_each_pair's_order": {"agree": 141, "disagree": 2, "too_close_to_tell": 10}, "mean_difference": -0.0517, "mean_absolute_difference_as_percent_of_the_mean_size": 6.8, "mean_absolute_difference_in_changes_between_members_as_percent_of_their_mean_size": 26.4}, "RPBE against r²SCAN+rVV10": {"on_each_member's_sign": {"agree": 18, "disagree": 0}, "on_each_pair's_order": {"agree": 132, "disagree": 9, "too_close_to_tell": 12}, "mean_difference": -0.884, "mean_absolute_difference_as_percent_of_the_mean_size": 21.0, "mean_absolute_difference_in_changes_between_members_as_percent_of_their_mean_size": 24.6}}}]}